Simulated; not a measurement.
{"formula": "PrPtAl", "space_group": "Pnma", "property": "Bader charges", "method": {"name": "r²SCAN, with Bader's analysis of the density", "program": "our DFT code", "known_error": "In our tests on ten compounds of lanthanides with 4f in the core, our DFT code's charge on the lanthanide was 0.03 to 0.08 e higher than VASP's, and no other element's differed by more."}, "notes": ["A Bader charge is not an oxidation state: in a salt it's usually smaller, and in an alloy it also counts how the atoms share the space.", "Our own script averages the atoms' charges, and gives any maximum of the density on a bond between two like atoms of a non-metal or metalloid to those atoms.", "Electrons between the atoms, as in an electride, count as an atom's unless the density has a maximum there.", "The values leave out spin–orbit coupling.", "The remaining notes are on the crystal's structure and ground state.", "Pr is calculated as trivalent, with its 4f electrons held in the core, so their moment and levels are left out. Its PAW file is pslibrary's, regenerated with an added f projector that was set by agreement with VASP.", "The ground state's values with spin–orbit coupling are our DFT code's without it, plus the changes that VASP finds in r²SCAN, since our DFT code can't add it with our PAW files that hold 4f electrons in the core."], "caution": "The crystal's structure or ground state is in some doubt; see the notes after the results.", "values": {"mean_charges_e": {"Pr": 1.48, "Pt": -2.81, "Al": 1.33}, "mean_basin_volumes_Å3": {"Pr": 20.3, "Pt": 32.9, "Al": 10.7}}, "structure": {"cell": {"a": 7.227, "b": 4.519, "c": 7.821}, "sites": [["Pr", "4c", 0.031, 0.25, 0.1803], ["Pt", "4c", 0.2864, 0.25, 0.8873], ["Al", "4c", 0.1428, 0.25, 0.5669]], "relaxed_in": "r²SCAN", "starting_structure": "a calculated one from the Materials Project"}, "ground_state": {"method": "r²SCAN", "program": "our DFT code", "energy_above_hull_meV_per_atom": 0, "magnetic_order_without_4f_moments": "none"}, "notes_on_the_results": {"notes": ["The remaining notes are on the crystal's structure and ground state.", "Learned potentials relaxed some other structures of this formula and put them higher, and DFT didn't calculate them, so one may still be lower."]}, "run_times": {"this_property": ["Our DFT code, r²SCAN single point with Bader charges (12 atoms, 360 k-points): 16 s on 16 vCPUs (AMD EPYC)."]}}